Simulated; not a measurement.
{"formula": "C8H7CdFO6", "space_group": "P-1", "property": "relaxed structure and formation energy", "method": {"name": "r²SCAN+rVV10", "program": "dft", "known_error": "On molecular and organic crystals with hydrogen in our tests, none with a Hubbard U, it put 14 formation energies 0.1 eV per atom below their measured enthalpies, and made volumes 5% too small, on average. Its competing phases and elements may have used any of our builds. Put on one zero, their energies agreed within 0.13 meV per atom in nine of ten, but about one magnetic run in fifty ended in another state."}, "notes": ["The hull is built from a list of measured and predicted phases of these elements, in the same method. Most of those were relaxed by a learned potential and then loosely by DFT, which in a few left the potential's cell as it was.", "The formation energy leaves out zero-point energy, which matters with so much hydrogen.", "An organic compound can lie far above the hull and still keep, since its bonds change only over high barriers.", "The groups are judged by their atoms' distances, and leave out bonds to metals.", "A label such as H1 counts that element's sites, in the structure's order.", "The formation energy is relative to hcp Cd, H₂ molecules, graphite, O₂ molecules and F₂ molecules.", "Our list of phases has no other structure of this formula, so none was compared.", "The gap in r²SCAN+rVV10 is typically 20 to 30% too narrow, by our tests."], "values": {"formation_energy_eV_per_atom": -0.739, "energy_above_hull_meV_per_atom": 173, "cohesive_energy_eV_per_atom": 4.97, "band_gap_eV": 3.76, "gap_is_direct": false, "least_direct_gap_eV": 3.8, "density_g_per_cm3": 2.43, "volume_Å3_per_atom": 9.83, "magnetic_order": "none", "covalent_groups_of_non_metals_per_formula_unit": {"H2O": 2, "C8H3FO4": 1}, "dimensions_of_bonding": 2, "is_polar": false, "nearest_neighbours_Å": {"H–O": 0.97, "H–C": 1.08, "C–O": 1.25, "C–F": 1.34, "C–C": 1.38, "Cd–O": 2.24}, "neighbours": {"Cd": "6 O at 2.24 to 2.38 Å [CdO₆ octahedron, angles 75 to 116°]", "H1": "1 O at 0.98 Å, facing 1 O at 1.79 Å (O–H···O 173°)", "H2": "1 O at 0.97 Å", "H3, H4 and H5": "1 C at 1.08 Å", "H6 and H7": "1 O at 0.98 Å, facing 1 O at 1.72 to 1.75 Å (O–H···O 166 to 179°)", "C1, C2 and C3": "1 H at 1.08 Å and 2 C at 1.38 to 1.40 Å (C–C–C 118 to 121°)", "C4 and C6": "3 C at 1.39 to 1.50 Å", "C5": "1 F at 1.34 Å and 2 C at 1.38 and 1.39 Å", "C7 and C8": "2 O at 1.25 to 1.27 Å (124 to 125° apart) and 1 C at 1.50 Å", "O1": "1 C at 1.27 Å and 2 Cd at 2.33 and 2.38 Å", "O2 and O4": "2 H at 0.97 to 0.98 Å (105 to 106° apart) and 1 Cd at 2.29 to 2.32 Å", "O3 and O5": "1 C at 1.25 to 1.27 Å and 1 Cd at 2.24 to 2.26 Å (C–O–Cd 124 to 130°)", "O6": "1 C at 1.25 Å", "F": "1 C at 1.34 Å"}, "shortest_distances_of_other_pairs_Å": {"Cd–Cd": 3.73}, "lowest_mixture_of_other_formulas": [{"formula": "C", "share_of_atoms": 0.304}, {"formula": "H2O", "space_group": "R-3", "share_of_atoms": 0.261, "formation_energy_eV_per_atom": -1.067, "structure_is_from": "the Materials Project"}, {"formula": "CdCO3", "space_group": "R-3c", "share_of_atoms": 0.217, "formation_energy_eV_per_atom": -1.547, "structure_is_from": "the Materials Project"}, {"formula": "(H3O)F", "space_group": "Pnma", "share_of_atoms": 0.217, "formation_energy_eV_per_atom": -1.363, "structure_is_from": "the Materials Project"}], "energy_above_that_mixture_meV_per_atom": 173}, "measured": ["Measured at 294 K: a = 6.946 Å, b = 7.233 Å, c = 10.820 Å, α = 103.22°, β = 93.35° and γ = 115.07° (Rishmawi et al., Acta Crystallographica E, 2007; COD 2212472). The relaxed volume is 4.2% smaller. In the measured cell, the relaxed fractional coordinates put every atom but H within 0.15 Å of its measured place, and every H within 0.28 Å. A measured place of H is often rough, above all where it was found with X-rays, which hardly see H and put it too near the atom that it is bonded to.", "Measured: volume 10.26 Å³/atom (294 K, diffraction)."], "structure": {"cell": {"a": 6.788, "b": 7.224, "c": 10.756, "alpha": 103.43, "beta": 94.27, "gamma": 115.89}, "sites": [["Cd", "2i", 0.2407, 0.1957, 0.4473], ["H", "2i", 0.0242, 0.7642, 0.3223], ["H", "2i", 0.1126, 0.3477, 0.2482], ["H", "2i", 0.1713, 0.6873, 0.0691], ["H", "2i", 0.2024, 0.4858, 0.8573], ["H", "2i", 0.2188, 0.0581, 0.1008], ["H", "2i", 0.2698, 0.8425, 0.299], ["H", "2i", 0.3583, 0.5192, 0.306], ["C", "2i", 0.2004, 0.7578, 0.9895], ["C", "2i", 0.2161, 0.6442, 0.8706], ["C", "2i", 0.2272, 0.9648, 0.0086], ["C", "2i", 0.2584, 0.7362, 0.7684], ["C", "2i", 0.2702, 0.0537, 0.9065], ["C", "2i", 0.2857, 0.9453, 0.7859], ["C", "2i", 0.2908, 0.616, 0.6448], ["C", "2i", 0.3221, 0.0534, 0.6799], ["O", "2i", 0.1568, 0.9831, 0.5878], ["O", "2i", 0.1432, 0.8747, 0.2945], ["O", "2i", 0.2025, 0.4128, 0.6194], ["O", "2i", 0.2554, 0.3647, 0.2863], ["O", "2i", 0.4053, 0.721, 0.5754], ["O", "2i", 0.5077, 0.2105, 0.6902], ["F", "2i", 0.2974, 0.2546, 0.9249]], "relaxed_in": "r²SCAN+rVV10", "before_relaxation": {"source": "a measured one from the Crystallography Open Database", "space_group": "P-1", "cell": {"a": 6.946, "b": 7.233, "c": 10.82, "alpha": 103.22, "beta": 93.35, "gamma": 115.07}, "sites": [["Cd", "2i", 0.2381, 0.1925, 0.4496], ["H", "2i", 0.067, 0.793, 0.323], ["H", "2i", 0.144, 0.359, 0.256], ["H", "2i", 0.1876, 0.6881, 0.0522], ["H", "2i", 0.2149, 0.5056, 0.8543], ["H", "2i", 0.2166, 0.0283, 0.0833], ["H", "2i", 0.254, 0.85, 0.309], ["H", "2i", 0.319, 0.486, 0.3], ["C", "2i", 0.2108, 0.7513, 0.9851], ["C", "2i", 0.2275, 0.6421, 0.8663], ["C", "2i", 0.2284, 0.9538, 0.0042], ["C", "2i", 0.2631, 0.734, 0.7645], ["C", "2i", 0.2639, 0.0418, 0.9027], ["C", "2i", 0.2818, 0.9398, 0.7828], ["C", "2i", 0.2919, 0.6135, 0.6398], ["C", "2i", 0.3107, 0.049, 0.6772], ["O", "2i", 0.1486, 0.9812, 0.59], ["O", "2i", 0.1602, 0.8772, 0.3021], ["O", "2i", 0.1891, 0.4142, 0.6107], ["O", "2i", 0.2474, 0.3679, 0.2925], ["O", "2i", 0.4164, 0.7154, 0.5748], ["O", "2i", 0.4865, 0.2017, 0.6824], ["F", "2i", 0.2815, 0.2402, 0.9219]]}}, "notes_on_the_results": {"notes": ["DFT reaches this structure both by itself and after a learned potential has taken the relaxation's first steps. No distortion of lower symmetry was looked for, except any that an order of spins or orbitals brings, so the crystal may be unstable against one.", "Through its 6 O, Cd shares an edge with 1 Cd. That count leaves out C and F.", "The strongest bonds, judged by their lengths, form layers, and the shortest contact between those is H–H at 2.37 Å. Between atoms other than H it is C–C at 3.23 Å.", "No moments survive from a start with parallel spins.", "The band gap is indirect, from the zone-boundary point k = (0.5, −0.5, 0.5) to Γ. The least direct gap lies at a point near k = (0.03, 0.13, −0.19). Here k is in the reciprocal axes of the conventional cell."]}, "run_times": {"relaxation_and_ground_state": ["The learned potential PET-MAD, first guess at the structure, which DFT may not use (46 atoms): 26 s on 4 vCPUs (Intel Xeon).", "r²SCAN+rVV10 single point, 2 runs (46 atoms, 24 k-points, spin-polarised): 14 to 15 s each on 16 vCPUs (AMD EPYC).", "r²SCAN+rVV10 relaxation, 4 runs (46 atoms): from 16 s (18 k-points, 7 steps) to 42 s (24 k-points, 14 steps) on 16 vCPUs (AMD EPYC), summing to 1.8 min.", "r²SCAN+rVV10 single point with band energies, 3 runs (46 atoms, 24 k-points): from 9 s (bands at 15 k-points) to 26 s (bands at 105 k-points) on 16 vCPUs (AMD EPYC), summing to 49 s.", "Together these used 51 vCPU-minutes."]}}